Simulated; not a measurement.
{"formula": "Sr2BiGeS5", "space_group": "Cmc2_1", "property": "relaxed structure and formation energy", "method": {"name": "r²SCAN+rVV10", "program": "dft"}, "notes": ["A learned potential took the relaxation's first steps, and DFT finished it. No distortion of lower symmetry was looked for, except any that an order of spins or orbitals brings, so the crystal may be unstable against one.", "The values with spin–orbit coupling rest on a further run, with no atom moved. All the others leave it out. In our tests on four compounds of Pb, formation energies lay 0.12 eV per atom below measured enthalpies on average without the coupling, and 0.03 below with it.", "The hull is built from a list of measured and predicted phases of these elements, in the same method. Most of those were relaxed by a learned potential and then loosely by DFT, which in a few left the potential's cell as it was.", "Without spin–orbit coupling, which lowers free atoms of Tl, Pb, Bi and Po, the cohesive energy is too high.", "The states at the Fermi level are averaged over about 0.1 eV.", "A label such as Sr1 counts that element's sites, in the structure's order.", "Our list of phases has no other structure of this formula, so none was compared."], "values": {"formation_energy_eV_per_atom": -1.339, "energy_above_hull_meV_per_atom": 36, "cohesive_energy_eV_per_atom": 4.21, "band_gap_eV": 0.0, "states_at_fermi_level_per_eV_per_atom": 0.04, "unenhanced_sommerfeld_coefficient_mJ_per_K2_per_mol_of_atoms": 0.09, "density_g_per_cm3": 4.63, "volume_Å3_per_atom": 24.62, "magnetic_order": "none", "formation_energy_with_spin_orbit_eV_per_atom": -1.305, "band_gap_with_spin_orbit_eV": 0.0, "states_at_fermi_level_with_spin_orbit_per_eV_per_atom": 0.12, "dimensions_of_bonding": 3, "is_polar": true, "nearest_neighbours_Å": {"Ge–S": 2.25, "Bi–S": 2.58, "Sr–S": 3.04}, "neighbours": {"Sr1": "8 S at 3.06 to 3.26 Å", "Sr2": "8 S at 3.04 to 3.52 Å", "Bi": "6 S at 2.58 to 3.11 Å [BiS₆ octahedron, uneven bonds, angles 76 to 99°]", "Ge": "4 S (1 at 2.25, 2 at 2.33 and 1 at 2.35 Å) [GeS₄, with angles of 96, 106, 107 and 131°]", "S1": "2 Ge at 2.33 Å (131° apart), 1 Bi at 3.11 Å and 2 Sr at 3.23 and 3.35 Å", "S2": "2 Bi at 2.80 Å and 3 Sr (1 at 3.06 and 2 at 3.15 Å)", "S3": "1 Ge at 2.35 Å, 2 Bi at 2.95 Å and 3 Sr (2 at 3.26 and 1 at 3.52 Å)", "S4": "1 Bi at 2.58 Å and 4 Sr (2 at 3.04 and 2 at 3.06 Å)", "S5": "1 Ge at 2.25 Å and 4 Sr (2 at 3.06 and 2 at 3.10 Å)"}, "shortest_distances_of_other_pairs_Å": {"Bi–Ge": 3.68, "Sr–Ge": 3.82, "Sr–Bi": 3.84}, "lowest_mixture_of_other_formulas": [{"formula": "Sr4Bi6S13", "space_group": "P2_1/m", "share_of_atoms": 0.365, "formation_energy_eV_per_atom": -1.178, "structure_is_by_analogy": true}, {"formula": "Sr2GeS4", "space_group": "P2_1/m", "share_of_atoms": 0.333, "formation_energy_eV_per_atom": -1.655, "structure_is_from": "the Materials Project"}, {"formula": "Sr2Ge2S5", "space_group": "P2_1/c", "share_of_atoms": 0.286, "formation_energy_eV_per_atom": -1.375, "structure_is_by_analogy": true}, {"formula": "Bi", "share_of_atoms": 0.016}], "energy_above_that_mixture_meV_per_atom": 36}, "structure": {"cell": {"a": 4.246, "b": 17.356, "c": 12.026}, "sites": [["Sr", "4a", 0, 0.1122, 0], ["Sr", "4a", 0, 0.1239, 0.3543], ["Bi", "4a", 0, 0.2048, 0.6512], ["Ge", "4a", 0, 0.453, 0.2536], ["S", "4a", 0, 0.0264, 0.6794], ["S", "4a", 0, 0.2884, 0.0002], ["S", "4a", 0, 0.3249, 0.3156], ["S", "4a", 0, 0.3527, 0.6762], ["S", "4a", 0, 0.4934, 0.924]], "relaxed_in": "r²SCAN+rVV10", "before_relaxation": {"source": "a calculated one from the Alexandria database", "space_group": "Cmc2_1", "cell": {"a": 4.249, "b": 17.668, "c": 12.26}, "sites": [["Sr", "4a", 0, 0.1143, 0], ["Sr", "4a", 0, 0.1235, 0.3525], ["Bi", "4a", 0, 0.2047, 0.6487], ["Ge", "4a", 0, 0.4513, 0.2536], ["S", "4a", 0, 0.027, 0.6754], ["S", "4a", 0, 0.2888, 0.0002], ["S", "4a", 0, 0.3259, 0.314], ["S", "4a", 0, 0.3522, 0.6751], ["S", "4a", 0, 0.4939, 0.9205]]}}, "notes_on_the_results": {"notes": ["Through its 8 S, Sr1 shares faces with 3 Sr, edges with 3 Sr, 3 Bi and 2 Ge, and corners with 4 Sr, 3 Bi and 2 Ge. Through its 8 S, Sr2 shares faces with 3 Sr, edges with 3 Sr, 3 Bi and 2 Ge, and corners with 4 Sr, 3 Bi and 1 Ge. Through its 6 S, Bi shares edges with 6 Sr, 2 Bi and 2 Ge, and corners with 6 Sr. Through its 4 S, Ge shares edges with 4 Sr and 2 Bi, and corners with 3 Sr and 2 Ge (Ge–S–Ge 131°).", "The formation energy is relative to fcc Sr (ferromagnetic in r²SCAN+rVV10, unlike the real metal; the moments lower that metal by about 8 meV per Sr atom), rhombohedral Bi, diamond Ge and orthorhombic S₈.", "No moments survive from a start with parallel spins."], "on_the_method": {"known_error": "On compounds with a large volume per atom in our tests, it missed measured formation enthalpies by 0.06 eV per atom and volumes by 1.7% on average. Its competing phases and elements may have used any of our builds. Put on one zero, their energies agreed within 0.13 meV per atom in nine of ten, but about one magnetic run in fifty ended in another state."}}, "run_times": {"relaxation_and_ground_state": ["The learned potential PET-MAD, first guess at the structure, which DFT may not use (18 atoms): 15 s on 4 vCPUs (AMD EPYC).", "r²SCAN+rVV10 single point (18 atoms, 24 k-points, spin-polarised): 26 s on 4 vCPUs (AMD EPYC).", "r²SCAN+rVV10 single point, 3 runs (18 atoms): from 14 s (80 k-points, light settings) to 25 s (192 k-points) on 16 vCPUs (AMD EPYC), summing to 55 s.", "r²SCAN+rVV10 relaxation (18 atoms, 120 k-points, 8 steps): 32 s on 16 vCPUs (AMD EPYC).", "r²SCAN+rVV10 single point with band energies (18 atoms, 120 k-points, bands at 118 k-points): 41 s on 16 vCPUs (AMD EPYC).", "r²SCAN+rVV10 single point with density of states (18 atoms, 81 k-points, 648-point k-mesh for the density of states): 23 s on 16 vCPUs (AMD EPYC).", "r²SCAN+rVV10+SOC single point with density of states (18 atoms, 81 k-points, 648-point k-mesh for the density of states): 1.9 min on 16 vCPUs (AMD EPYC).", "Together these used 74 vCPU-minutes."]}}